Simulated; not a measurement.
{"formula": "Li2MnVSe4", "space_group": "P2/m", "property": "magnetic ground state among collinear orders", "method": {"name": "r²SCAN", "program": "dft", "known_error": "On metals of V to Ni other than oxides and halides in our tests, it told rightly whether a magnet has a net moment or is an antiferromagnet in 82 of 96, made strong magnets' net moments 14% too large on average, and gave moments to 13 of 22 that have no magnetic order. Its competing phases and elements may have used any of our builds. Put on one zero, their energies agreed within 0.13 meV per atom in nine of ten, but about one magnetic run in fifty ended in another state."}, "notes": ["The moments are spins alone, and a site's is that within a sphere whose radius is about 0.4 of its atom's shortest bond.", "A label such as Se1 counts that element's sites, in the structure's order.", "The polarisation is averaged over about 0.1 eV.", "Without a U, r²SCAN can turn an insulating sulfide or selenide with moments into a metal, as r²SCAN did GaV₄S₈ in our tests, though most such metals had no gap in HSE06 either.", "r²SCAN can give a metal moments that are too large, or that the real one lacks, and can choose the wrong order."], "caution": "Some of these results are doubtful; see the notes after them.", "values": {"magnetic_order": "ferromagnetic", "kind_of_order_is_decided_in_this_method": true, "net_moment_μB_per_formula_unit": 6.0, "magnetisation_T": 0.46, "site_moments_μB": {"Mn": 3.98, "V": 1.87, "Se1": -0.08, "Se2": -0.07}, "spin_polarisation_at_fermi_level_percent": 100, "whole_band_gap_of_the_insulating_spin_eV": 1.34, "list_of_orders": [{"order": "parallel spins", "energy_meV_per_magnetic_atom": 0}, {"order": "spins opposed in none of the Mn–Mn pairs at 3.67 Å, none of the V–V pairs at 3.67 Å, none of the Mn–V pairs at 3.73 Å and half at 6.65 Å", "energy_meV_per_magnetic_atom": 14.1}, {"order": "spins opposed in none of the Mn–Mn pairs at 3.67 Å, none of the V–V pairs at 3.67 Å, none of the Mn–V pairs at 3.73 Å and all at 6.65 Å", "energy_meV_per_magnetic_atom": 30}, {"order": "spins opposed in all of the Mn–Mn pairs at 3.67 Å, all of the V–V pairs at 3.67 Å, half of the Mn–V pairs at 3.73 Å and half at 6.65 Å", "energy_meV_per_magnetic_atom": 45}, {"order": "Mn opposed to V (spins opposed in none of the Mn–Mn pairs at 3.67 Å, none of the V–V pairs at 3.67 Å, all of the Mn–V pairs at 3.73 Å and all at 6.65 Å)", "energy_meV_per_magnetic_atom": 63}]}, "structure": {"cell": {"a": 6.503, "b": 3.674, "c": 6.67, "beta": 109.09}, "sites": [["Li", "1a", 0, 0, 0], ["Li", "1e", 0.5, 0.5, 0], ["Mn", "1f", 0, 0.5, 0.5], ["V", "1g", 0.5, 0, 0.5], ["Se", "2m", 0.2441, 0, 0.7292], ["Se", "2n", 0.26, 0.5, 0.2688]], "relaxed_in": "r²SCAN", "starting_structure": "a calculated one from the Alexandria database"}, "ground_state": {"method": "r²SCAN", "program": "dft", "energy_above_hull_meV_per_atom": 12}, "notes_on_the_results": {"notes": ["By their coarse meshes of k-points, the list's energies can be several meV off.", "This is the lowest state found from 13 collinear starts. The list's distances and energies, per Mn or V atom, are from rougher runs with fewer k-points, on the structure relaxed from parallel spins. With the two compared states relaxed and with the full k-points, the best other state of short period (spins opposed in none of the Mn–Mn pairs at 3.67 Å, none of V–V at 3.67 Å, none of Mn–V at 3.73 Å and all at 6.65 Å) lies 22 meV per Mn or V atom higher. An order that turns over less often, as with two layers up and two down, or unevenly, as with one spin in four, lies closer to parallel spins, at +12.5 meV per Mn or V atom with the full k-points, but isn't counted as the best other state. The list leaves out further states, from +46 up.", "It is a half-metal, with its gap in the minority spin."]}}